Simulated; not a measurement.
{"formula": "Y6PtP2S3", "space_group": "C2/m", "property": "orbital make-up of the electronic states", "method": {"name": "r²SCAN, with Löwdin's projections of the states", "program": "our DFT code", "known_error": "In our tests on 61 crystals, our DFT code and VASP agreed within 0.05 eV on a centre and 1 point on a share nine times in ten, but another choice of orbitals often changes a share by 10 to 60% of itself, and typically moves a centre by 0.1 eV, or by 0.3 for an early metal's d and 0.7 for a metal's p."}, "notes": ["Our DFT code projects the states on free atoms' orbitals, made orthogonal by Löwdin's method, and our own script averages over energy, so counts and shares are approximate.", "A shell's centre is the mean energy of the middle 80% of its filled states, over all its element's atoms, and its marks are the means around their 10% and 90% points. Its count includes its share of the bonds, so a formally empty shell has one too.", "Energies are from the Fermi level, and states are counted down to −12 eV, or −17 for Y 4d, P 3p and S 3p. A shell may have gaps between its marks, so its centre is a mean and needn't be a level. Weight in a distant band can pull a mark far out, and the centre too.", "Densities of states are of both spins, and are converged to about 5%, except beside narrow peaks and in dips. Those at the Fermi level are averaged over about 0.1 eV, so beside a steep edge they take in its tail.", "The rest of the states lies in shells that aren't named, such as most elements' outer s, or in no orbital, as between the atoms. Most metals' empty p shells aren't projected on, so their neighbours' counts and shares take in part of that weight.", "The d shell of Y is wide enough to take in part of the neighbours' states, so its weight in the filled states and at the Fermi level can be too high.", "These states are calculated without spin–orbit coupling, which would split Pt 5d."], "structure": {"cell": {"a": 17.443, "b": 3.955, "c": 8.012, "beta": 103.43}, "sites": [["Y", "4i", 0.1672, 0, 0.0889], ["Y", "4i", 0.1694, 0, 0.5786], ["Y", "4i", 0.4988, 0, 0.752], ["Pt", "2a", 0, 0, 0], ["P", "4i", 0.3332, 0, 0.6652], ["S", "2c", 0, 0, 0.5], ["S", "4i", 0.331, 0, 0.1678]], "relaxed_in": "r²SCAN", "starting_structure": "a calculated one from the Alexandria database"}, "values": {"filled_shells": {"Y 4d": {"electrons_per_atom": 2.0, "centre_eV": null, "lower_mark_eV": null, "upper_mark_eV": -0.3}, "Pt 5d": {"electrons_per_atom": 9.0, "centre_eV": -3.69, "lower_mark_eV": -4.4, "upper_mark_eV": -3.0}, "P 3p": {"electrons_per_atom": 4.0, "centre_eV": -3.16, "lower_mark_eV": -4.5, "upper_mark_eV": -2.4}, "S 3p": {"electrons_per_atom": 4.7, "centre_eV": -4.95, "lower_mark_eV": -5.9, "upper_mark_eV": -3.6}}, "states_at_the_fermi_level_per_eV_per_atom": 0.47, "mean_states_per_eV_per_atom_in_ranges_from_the_fermi_level": {"−1.5 to 0 eV": 0.22, "−0.3 to 0 eV": 0.43, "0 to 0.3 eV": 0.41, "0 to 1.5 eV": 0.45}, "shares_at_the_fermi_level_percent": {"Y 4d": 77, "S 3p": 4, "P 3p": 3, "Pt 5d": 2, "the rest": 15}, "states_at_the_fermi_level_per_eV_per_atom_of_its_element": {"Y 4d": 0.73, "Pt 5d": 0.11, "P 3p": 0.077, "S 3p": 0.069}}, "ground_state": {"method": "r²SCAN", "program": "our DFT code", "energy_above_hull_meV_per_atom": 49, "magnetic_order": "none"}, "notes_on_the_results": {"notes": ["Part of Y 4d lies far down, among the s bands, which pull its lower mark down to −9.1 eV, and can pull its centre too, which comes out at −3.45 eV, so neither is given as a value.", "Within 1.5 eV of the Fermi level the density of states, per eV and atom and averaged over about 0.1 eV, is highest (0.57) at the upper end of that range. Unaveraged, it is under 0.002, as in a gap or a very light band, from about −1.93 to −1.08 eV."]}, "run_times": {"this_property": ["Our DFT code, r²SCAN single point with density of states (12 atoms, 405 k-points, 2,601-point k-mesh for the density of states): 78 s on 16 vCPUs (AMD EPYC)."]}}